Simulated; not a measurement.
{"formula": "ScAl", "space_group": "Pm-3m", "property": "core-level binding energy in X-ray photoemission", "of": {"line": "Sc 2p3/2"}, "method": {"name": "HSE06 without the valence electrons' spin–orbit coupling, with a core electron lifted to the Fermi level on one atom in a supercell of 32 atoms, and the valence electrons relaxed (ΔSCF)", "program": "dft", "known_error": "In our tests without moments, this calculation in HSE06 missed 25 measured lines of B to Ti by 0.45 eV on average, mostly on the low side."}, "notes": ["The energies are the calculation's own, with no measured line to set their scale. In the supercell, the DFT code's search for a lower state of the electrons was off. Satellites, vibrations and surfaces are left out.", "The remaining notes are on the crystal's structure and ground state.", "A real form can lie above another if it is made at high pressure or temperature. DFT can also misrank two forms, as r²SCAN puts rutile above anatase, and hcp Co above bcc."], "caution": "The crystal's structure or ground state is in some doubt; see the notes after the results.", "values": {"binding_energy_from_the_fermi_level_eV": 397.98, "counted_from": "the Fermi level"}, "structure": {"cell": {"a": 3.37}, "sites": [["Sc", "1a", 0, 0, 0], ["Al", "1b", 0.5, 0.5, 0.5]], "relaxed_in": "r²SCAN", "starting_structure": "a calculated one from the Materials Project"}, "ground_state": {"method": "r²SCAN", "program": "dft", "energy_above_hull_meV_per_atom": 6, "magnetic_order": "none"}, "notes_on_the_results": {"notes": ["The same calculation in plain r²SCAN gives 400.57 eV. Part of that difference is the core's own, and alike in all of the element's crystals.", "The remaining notes are on the crystal's structure and ground state.", "The crystal lies 6 meV per atom above another structure of this formula, one from OQMD in space group Pbam."]}, "run_times": {"this_property": ["HSE06 single point (2 atoms, 1,024 k-points): 13 s on 16 vCPUs (AMD EPYC).", "HSE06 ΔSCF core-level binding energy from a ground state and a spin-polarised core-hole run (32 atoms, 4×4×4 k-mesh): 14 min on 16 vCPUs (AMD EPYC).", "r²SCAN single point (2 atoms, 1,024 k-points): 3 s on 4 vCPUs (Intel Xeon).", "r²SCAN ΔSCF core-level binding energy from a ground state and a spin-polarised core-hole run (32 atoms, 4×4×4 k-mesh): 24 s on 16 vCPUs (AMD EPYC).", "Together these used 3.9 vCPU-hours."]}}